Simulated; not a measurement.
{"formula": "Zn4MnTe5", "space_group": "I-4", "property": "lattice thermal conductivity", "of": {"temperature_K": 300}, "method": {"name": "the phonons' Boltzmann equation with three-phonon, four-phonon and isotope scattering but none by spins, and wave-like tunnelling between branches, on forces from r²SCAN+rVV10", "program": "The DFT code, phono3py 4.13 and FourPhonon 1.3, with our own scripts for the force constants", "known_error": "In our test of r²SCAN near 300 K on 44 crystals that are bonded in three dimensions, it lay typically 13% above single crystals' measured values and 50% above polycrystals', and one in ten was off by a factor of 2. None of those was a metal or a magnet, or held hydrogen."}, "notes": ["The conductivity is a mean over directions, for the perfect lattice as it is at 0 K, whether or not that survives to this temperature.", "The force constants were fitted to the forces in 70 randomly displaced supercells, with Born charges found by perturbation theory with PBEsol+U, on the crystal as relaxed in that, with a U of 3.9 eV on Mn.", "The forces are those of the antiferromagnetic state that was calculated, at 0 K. Heat that the spins carry is left out, and so is their scattering of phonons. That scattering would lower the lattice's part, above all where the spins are disordered. In our test at 300 K, MnF₂, MnO and MnTe, and NiO and Fe₂O₃ with a U, came out at 0.7 to 1.4 times their measured conductivities, but Cr₂O₃ at 3.4 times.", "The strongest bonds set the cubic forces' share, which says little of a loosely held atom.", "The carriers' medians are weighted by the heat that each mode carries, and that of the free path needn't be the product of the other two. These medians follow whichever modes still carry the heat, so more scattering can raise them.", "Branches are counted from the lowest at each wavevector.", "The phonons' mesh has 882 wavevectors, and a listed mode's share of the heat is that of all its equivalent wavevectors together. The modes nearest Γ also stand for the longer waves that the mesh misses, so their shares, and those of the lowest frequencies, depend on the mesh. The four-phonon rates are sampled at random, so the lifetime and share of a mode that is scattered mostly that way can be far off.", "Tunnelling between branches is in the conductivity, and is left out of the shares of the heat and of the medians.", "The crystal is taken as perfectly ordered, and any mixing of its elements on one kind of site, as in a solid solution, would usually lower the conductivity, and greatly if their masses differ widely.", "An element's sites are numbered in the order in which the structure lists them.", "The heat capacity and the diffusivity too are the vibrations' alone.", "Wavevectors q are in the reciprocal axes of the conventional cell.", "The values leave out spin–orbit coupling.", "The remaining notes are on the crystal's structure and ground state.", "Without a U, the gap in r²SCAN+rVV10 of a compound with moments on an open d shell can be several times too narrow.", "With spin–orbit coupling a gap in r²SCAN+rVV10 is usually too narrow, so it needn't be nearer the real one than the gap without.", "r²SCAN+rVV10 can choose the wrong magnetic order, or give one to a crystal that really has none."], "caution": "The crystal's structure or ground state is in some doubt; see the notes after the results.", "structure": {"cell": {"a": 9.679, "c": 6.128}, "sites": [["Zn", "8g", 0.0999, 0.3022, 0.5005], ["Mn", "2a", 0, 0, 0], ["Te", "2c", 0, 0.5, 0.25], ["Te", "8g", 0.1025, 0.7964, 0.7428]], "relaxed_in": "r²SCAN+rVV10", "starting_structure": "a calculated one, made by putting other elements into a structure from the Materials Project or the Crystallography Open Database and relaxing it with the learned potential PET-OMat"}, "values": {"conductivity_W_per_m_K": 14, "conductivity_by_axis_W_per_m_K": {"a": 14, "b": 14, "c": 14}, "isotopically_pure_conductivity_W_per_m_K": 14, "conductivity_in_100_nm_grains_W_per_m_K": 4.4, "conductivity_by_axis_within_one_100_nm_grain_W_per_m_K": {"a": 4.4, "b": 4.4, "c": 4.2}, "frequency_below_which_heat_is_carried_in_100_nm_grains_cm-1": {"50%": 44, "90%": 93}, "percent_of_heat_by_the_lowest_three_branches_in_100_nm_grains": 56, "lattice_thermal_diffusivity_mm2_per_s": 9.9, "isochoric_heat_capacity_MJ_per_m3_K": 1.39, "heat_carriers": {"median_free_path_nm": 420, "median_speed_km_per_s": 2.1, "median_lifetime_ps": 200, "percent_of_heat_capacity_that_carries_half_the_heat": 0.67}, "frequency_below_which_heat_is_carried_cm-1": {"50%": 30, "90%": 67}, "percent_of_heat_by_frequency_cm-1": {"0 to 10": 2, "10 to 20": 24, "20 to 30": 30, "30 to 40": 20, "40 to 50": 7, "50 to 60": 3, "60 to 70": 4, "70 to 80": 2, "80 to 90": 3, "over 90": 4}, "percent_of_heat_by_branch": {"1": 29, "2": 30, "3": 25, "4": 1, "5": 1, "6": 1, "7 to 30": 14}, "modes_that_carry_the_most_heat": [{"branch": 3, "at": "q = (1/7, 0, 1/9)", "equivalent_wavevectors": 8, "frequency_cm-1": 30, "speed_km_per_s": 3.8, "lifetime_ps": 260, "percent_of_heat": 6.0}, {"branch": 3, "at": "q = (1/7, 0, 0)", "equivalent_wavevectors": 4, "frequency_cm-1": 18, "speed_km_per_s": 3.7, "lifetime_ps": 480, "percent_of_heat": 5.1}, {"branch": 2, "at": "q = (1/7, 0, 1/9)", "equivalent_wavevectors": 8, "frequency_cm-1": 17, "speed_km_per_s": 2.4, "lifetime_ps": 380, "percent_of_heat": 3.4}, {"branch": 3, "at": "q = (1/7, 1/7, 0)", "equivalent_wavevectors": 4, "frequency_cm-1": 26, "speed_km_per_s": 3.7, "lifetime_ps": 290, "percent_of_heat": 2.8}, {"branch": 2, "at": "q = (1/7, 1/7, 1/9)", "equivalent_wavevectors": 8, "frequency_cm-1": 19, "speed_km_per_s": 2.3, "lifetime_ps": 370, "percent_of_heat": 2.6}, {"branch": 3, "at": "q = (1/7, 1/7, 1/9)", "equivalent_wavevectors": 8, "frequency_cm-1": 36, "speed_km_per_s": 3.8, "lifetime_ps": 130, "percent_of_heat": 2.5}, {"branch": 1, "at": "q = (1/7, 0, 0)", "equivalent_wavevectors": 4, "frequency_cm-1": 10, "speed_km_per_s": 2.3, "lifetime_ps": 580, "percent_of_heat": 2.4}, {"branch": 3, "at": "q = (0, 0, 1/9)", "equivalent_wavevectors": 2, "frequency_cm-1": 21, "speed_km_per_s": 3.5, "lifetime_ps": 320, "percent_of_heat": 2.0}], "heat_capacity_weighted_anharmonic_linewidth_percent_of_frequency": 1.1, "cubic_forces_at_classical_thermal_displacements_percent_of_harmonic": 22, "four_phonon_percent_of_heat_carrying_phonons_scattering": 21, "tunnelling_percent_of_conductivity": 1}, "ground_state": {"method": "r²SCAN+rVV10", "program": "dft", "energy_above_hull_meV_per_atom": 13, "magnetic_order": "antiferromagnetic"}, "notes_on_the_results": {"notes": ["The conductivity would be 28% higher without four-phonon scattering, and 1% higher in the relaxation-time approximation.", "Our own correction for the longest sound waves, which phono3py's mesh samples poorly, gives 14% of the conductivity.", "The grains' walls are taken to scatter every phonon. The conductivity in grains includes 0.13 W/(m K) of tunnelling, which was calculated again with the walls' scattering added to the modes' widths. The values by axis within one grain include tunnelling.", "By the fitted force constants, the lowest optical mode at Γ is 59 cm⁻¹, moving the atoms mostly perpendicular to c, with 56% of its kinetic energy on Te (49% on Te2) and 40% on Zn; and the lowest mode of the waves that double the cell, at q = (1/2, 1/2, 0), is 37 cm⁻¹, moving the atoms mostly perpendicular to c, with 63% of its kinetic energy on Te (40% on Te2 and 23% on Te1) and 36% on Zn. Under 40 cm⁻¹ the fit can be off by tens of cm⁻¹, and can hide a weak instability. A mode can be low because its atoms are heavy, so these shares needn't show which atom is held most loosely.", "A separate calculation of its harmonic spectrum, by frozen waves, found no imaginary mode at its own wavevectors.", "The remaining notes are on the crystal's structure and ground state.", "The ground state's band edges weren't searched for again with spin–orbit coupling, so its gap with that may be too wide."]}, "run_times": {"this_property": ["Drawing of randomly displaced supercells: 1 s on 4 vCPUs (AMD EPYC).", "r²SCAN+rVV10 single point, 74 runs (spin-polarised): from 22 s (60 atoms, 4 k-points) to 3.0 min (100 atoms, 9 k-points) on 16 vCPUs, summing to 79 min.", "PBEsol+U single point (20 atoms, 16 k-points, spin-polarised): 15 s on 4 vCPUs (Intel Xeon 6975P-C).", "PBEsol+U single point (20 atoms, 72 k-points, spin-polarised): 11 s on 16 vCPUs (AMD EPYC).", "PBEsol+U relaxation (20 atoms, 16 k-points, spin-polarised, 4 steps): 24 s on 4 vCPUs (AMD EPYC).", "PBEsol+U single point with band energies (20 atoms, 72 k-points, bands at 38 k-points, spin-polarised): 29 s on 16 vCPUs (AMD EPYC).", "PBEsol+U single point with band energies (20 atoms, 72 k-points, bands at 3 k-points, spin-polarised): 39 s on 4 vCPUs (AMD EPYC).", "PBEsol+U DFPT permittivity and Born charges with their ground state (20 atoms, 54 k-points, 128-point k-mesh for the density and further k-points of its own for the field's response, spin-polarised): 2.0 min on 32 vCPUs (AMD EPYC).", "phono3py and FourPhonon, phonon Boltzmann transport with three-phonon scattering and randomly sampled four-phonon processes, after a fit of force constants to given forces (10 atoms, 882 three-phonon q-points): 5.0 min on 16 vCPUs (AMD EPYC).", "Together these used 24 vCPU-hours."]}}